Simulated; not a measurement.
{"formula": "AlSe", "space_group": "P-6m2", "property": "lattice thermal conductivity", "of": {"temperature_K": 600}, "method": {"name": "the phonons' Boltzmann equation with three-phonon, four-phonon and isotope scattering, and wave-like tunnelling between branches, on forces from r²SCAN+rVV10", "program": "The DFT code, phono3py 4.13 and FourPhonon 1.3, with our own scripts for the force constants", "known_error": "In our test of r²SCAN+rVV10 near 300 K on 14 crystals of layers or chains, and none of molecules, it was typically a factor of 1.4 from the measured value, and mostly too high."}, "notes": ["The conductivity is a mean over directions, for the perfect lattice as it is at 0 K, whether or not that survives to this temperature.", "The force constants were fitted to the forces in 108 randomly displaced supercells, with Born charges found by perturbation theory with r²SCAN.", "Across weak bonds the value is the least sure: in three layered crystals, other random supercells moved it by 11 to 24%, and the ratio of the best direction to the worst by up to 37%.", "The strongest bonds set the cubic forces' share, which says little of a loosely held atom.", "The carriers' medians are weighted by the heat that each mode carries, and that of the free path needn't be the product of the other two. These medians follow whichever modes still carry the heat, so more scattering can raise them.", "The carriers' speed along a direction is only its part that way, and the figures that name no direction are of the mean.", "Branches are counted from the lowest at each wavevector.", "The phonons' mesh has 1,445 wavevectors, and a listed mode's share of the heat is that of all its equivalent wavevectors together. The modes nearest Γ also stand for the longer waves that the mesh misses, so their shares, and those of the lowest frequencies, depend on the mesh. The four-phonon rates are sampled at random, so the lifetime and share of a mode that is scattered mostly that way can be far off.", "Tunnelling between branches is in the conductivity, and is left out of the shares of the heat and of the medians.", "The grains' walls are taken to scatter every phonon. The values by axis within one grain include tunnelling.", "An element's sites are numbered in the order in which the structure lists them.", "Wavevectors q are in the reciprocal axes of the conventional cell.", "The remaining notes are on the crystal's structure and ground state.", "The gap in r²SCAN+rVV10 is typically 20 to 30% too narrow, by our tests."], "values": {"conductivity_W_per_m_K": 11, "conductivity_by_axis_W_per_m_K": {"a": 16, "b": 16, "c": 0.96}, "isotopically_pure_conductivity_W_per_m_K": 11, "conductivity_in_100_nm_grains_W_per_m_K": 6.7, "conductivity_by_axis_within_one_100_nm_grain_W_per_m_K": {"a": 9.8, "b": 9.8, "c": 0.56}, "frequency_below_which_heat_is_carried_in_100_nm_grains_cm-1": {"50%": 81, "90%": 120}, "percent_of_heat_by_the_lowest_three_branches_in_100_nm_grains": 30, "lattice_thermal_diffusivity_mm2_per_s": 6.7, "isochoric_heat_capacity_MJ_per_m3_K": 1.61, "heat_carriers": {"median_free_path_nm": 47, "median_speed_km_per_s": 2.4, "median_lifetime_ps": 17, "percent_of_heat_capacity_that_carries_half_the_heat": 3.7}, "heat_carriers_along_the_best_direction": {"median_speed_km_per_s": 2.1, "median_lifetime_ps": 16, "percent_of_heat_capacity_that_carries_half_the_heat": 2.4}, "heat_carriers_along_the_worst_direction": {"median_speed_km_per_s": 1.5, "median_lifetime_ps": 28, "percent_of_heat_capacity_that_carries_half_the_heat": 0.18}, "frequency_below_which_heat_is_carried_cm-1": {"50%": 68, "90%": 113}, "percent_of_heat_by_frequency_cm-1": {"0 to 20": 5, "20 to 40": 20, "40 to 60": 15, "60 to 80": 20, "80 to 100": 16, "100 to 120": 17, "120 to 140": 4, "over 140": 3}, "percent_of_heat_by_branch": {"1": 10, "2": 12, "3": 12, "4": 14, "5": 16, "6": 10, "7 to 24": 25}, "modes_that_carry_the_most_heat": [{"branch": 2, "at": "q = (1/17, 0, 0)", "equivalent_wavevectors": 6, "frequency_cm-1": 19, "speed_km_per_s": 3.0, "lifetime_ps": 230, "percent_of_heat": 3.4}, {"branch": 2, "at": "q = (1/17, 0, 1/5)", "equivalent_wavevectors": 12, "frequency_cm-1": 20, "speed_km_per_s": 3.0, "lifetime_ps": 110, "percent_of_heat": 2.7}, {"branch": 4, "at": "q = (1/17, 0, 1/5)", "equivalent_wavevectors": 12, "frequency_cm-1": 33, "speed_km_per_s": 5.0, "lifetime_ps": 37, "percent_of_heat": 2.5}, {"branch": 4, "at": "q = (1/17, 0, 0)", "equivalent_wavevectors": 6, "frequency_cm-1": 32, "speed_km_per_s": 5.1, "lifetime_ps": 51, "percent_of_heat": 2.2}, {"branch": 5, "at": "q = (1/17, 1/17, 1/5)", "equivalent_wavevectors": 12, "frequency_cm-1": 53, "speed_km_per_s": 4.4, "lifetime_ps": 39, "percent_of_heat": 1.6}, {"branch": 5, "at": "q = (1/17, 0, 2/5)", "equivalent_wavevectors": 12, "frequency_cm-1": 35, "speed_km_per_s": 4.6, "lifetime_ps": 32, "percent_of_heat": 1.5}, {"branch": 5, "at": "q = (1/17, 1/17, 2/5)", "equivalent_wavevectors": 12, "frequency_cm-1": 54, "speed_km_per_s": 4.2, "lifetime_ps": 30, "percent_of_heat": 1.1}, {"branch": 5, "at": "q = (2/17, 0, 1/5)", "equivalent_wavevectors": 12, "frequency_cm-1": 61, "speed_km_per_s": 4.4, "lifetime_ps": 25, "percent_of_heat": 1.0}], "heat_capacity_weighted_anharmonic_linewidth_percent_of_frequency": 1.5, "cubic_forces_at_classical_thermal_displacements_percent_of_harmonic": 23, "four_phonon_percent_of_heat_carrying_phonons_scattering": 21, "tunnelling_percent_of_conductivity": 1}, "structure": {"cell": {"a": 3.747, "c": 16.442}, "sites": [["Al", "2g", 0, 0, 0.0784], ["Al", "2h", "1/3", "2/3", 0.4216], ["Se", "2g", 0, 0, 0.352], ["Se", "2i", "2/3", "1/3", 0.148]], "relaxed_in": "r²SCAN+rVV10", "starting_structure": "a calculated one from the Alexandria database"}, "ground_state": {"method": "r²SCAN+rVV10", "program": "dft", "energy_above_hull_meV_per_atom": 11, "magnetic_order": "none"}, "notes_on_the_results": {"notes": ["The conductivity would be 34% higher without four-phonon scattering, and 11% lower in the relaxation-time approximation.", "Our own correction for the longest sound waves, which phono3py's mesh samples poorly, gives 6% of the conductivity.", "By the fitted force constants, the lowest optical mode at Γ is 21 cm⁻¹, moving the atoms mostly perpendicular to c, with 74% of its kinetic energy on Se (37% on Se2 and 37% on Se1) and 26% on Al (13% on Al2 and 13% on Al1); and the lowest mode of the waves that double the cell, at A, is 14 cm⁻¹, moving the atoms mostly perpendicular to c, with 74% of its kinetic energy on Se (74% on Se1) and 26% on Al (25% on Al2). Under 40 cm⁻¹ the fit can be off by tens of cm⁻¹, and can hide a weak instability. A mode can be low because its atoms are heavy, so these shares needn't show which atom is held most loosely.", "A separate calculation of its harmonic spectrum, by frozen waves, found no imaginary mode at its own wavevectors."]}, "run_times": {"this_property": ["Drawing of randomly displaced supercells: 1 s on 4 vCPUs (Intel Xeon).", "r²SCAN+rVV10 single point, 88 runs: from 6 s (40 atoms, 6 k-points) to 22 s (40 atoms, 24 k-points) on 16 vCPUs (AMD EPYC), summing to 14 min.", "r²SCAN+rVV10 single point, 24 runs (24 atoms): from 18 s (9 k-points) to 21 s (10 k-points) on 4 vCPUs, summing to 7.8 min.", "r²SCAN DFPT permittivity and Born charges with their ground state (8 atoms, 98 k-points, further k-points of its own for the field's response): 34 s on 4 vCPUs (AMD EPYC).", "phono3py and FourPhonon, phonon Boltzmann transport with three-phonon scattering and randomly sampled four-phonon processes, after a fit of force constants to given forces (8 atoms, 1,445 three-phonon q-points): 3.3 min on 16 vCPUs (AMD EPYC).", "Together these used 5.2 vCPU-hours."]}}